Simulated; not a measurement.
{"material": "Ni₂In₃ on InAlP₂(001)", "family": "metallic compounds on III–V and II–VI semiconductors", "design": {"semiconductor": "InAlP2", "face": "(001)", "contact": "Ni2In3"}, "name": "Ni₂In₃ on InAlP₂(001)", "semiconductor": "InAlP2", "semiconductor_face": "(001)", "contact": "Ni2In3", "contact_structure": "relaxed from COD 1538148", "contact_space_group": "P-3m1", "spin": "none, so any magnetic order is left out", "terminating_element": null, "segregated_element": null, "method": "Periodic cells of alternating semiconductor and contact, each with two interfaces and its own orientation of the contact, which takes the strain. The learned potential PET-MAD chose each cell's endings and arrangement. Our DFT code then relaxed all but the semiconductor's middle in r²SCAN (PAW, 480 eV). A barrier joins r²SCAN's Fermi level to the bulk's HSE06 band edges through the electrostatic potential in that middle, with spin–orbit coupling in the valence edge. It and the interface energy are means of the cell's two interfaces. The interface energy is against the bulk semiconductor and the strained contact, whose strain energy is the learned potential's, at the chemical potentials given, which are in the middle of any range that is left free, and against the pure element for any added atoms. That with no reservoir has each cell at the potentials that favour it least, of those that the two crystals allow with the difference between the two mixed elements held as given. A relaxation has settled once its forces are under 0.12 eV/Å and the next step promises under 0.03 eV, or once they are under 0.35 eV/Å and two steps have gained under 0.03 eV.", "check_against_measurements": {"summary": "This method failed its comparison with measurements on such contacts. Against 47 published barriers of cleanly laid contacts on III–V crystals, nearly all pure metals and two on an antimony-covered face, it was 0.30 eV off (root mean square), and 0.19 eV too low on average. The difference between two contacts on one crystal was 0.22 eV off, which is worse than the 0.17 eV of predicting none, though the difference between two semiconductors under one metal did beat that. These compounds, the ordered alloys and interface energies are unchecked. So these values are this method's, and aren't known to be a real contact's.", "properties": {}}, "notes": ["every interface is clean and at 0 K; the search lets the outer 3 to 4 Å of each crystal mix, which for a reactive metal can take up most or all of the contact, as that may be only 11 Å thick", "the search is short and can miss the lowest arrangement, and the barriers have no image lowering or band bending", "the k-mesh is shifted to leave out the zone's centre, so states at a band's very edge aren't sampled; a negative barrier means that the Fermi level lies in the band, and its size is rough", "VASP supplied the band edges' small steps from the k-mesh to the true extrema, and the spin–orbit shift", "the two mixed elements' chemical potentials differ as the energies of formation of InP and AlP do, or as nearly as the contact allows", "InAlP₂ is an ordered crystal, which stands for the alloy with equal parts"], "caution": "Some of these results are doubtful; see the notes after them.", "electron_barrier_eV": 1.16, "hole_barrier_eV": 1.08, "hse06_band_gap_eV": 2.23, "interface_energy_J_per_m2": 0.84, "interface_energy_with_no_reservoir_J_per_m2": 0.89, "values_are": "means over the cells", "cells_without_a_result": 0, "barrier_standard_error_eV": 0.1, "barrier_standard_error_is": "from the 0.14 eV by which such a contact's cells usually scatter", "chemical_potentials_against_the_elements_eV": {"In": -0.19, "Al": -0.92, "P": -0.54, "Ni": -0.28}, "cells": [{"contact_face": "(01-11)", "contact_strains_percent": [-2.5, -3.6], "area_angstrom2": 80.5, "formula": "Al20In61Ni23P43", "electron_barrier_eV": 1.17, "hole_barrier_eV": 1.06, "interface_energy_J_per_m2": 0.8, "rough_electron_barriers_at_the_semiconductors_upper_and_lower_faces_from_the_field_in_its_middle_eV": [1.26, 1.08], "k_mesh": [4, 4, 1], "largest_force_eV_per_angstrom": 0.043, "relaxation_settled": true, "thickest_mixed_layer_angstrom": 0.1, "contact_atoms": 59, "contact_atoms_over_3.6_angstrom_from_the_semiconductors": 38, "structure_from_the_learned_potential": {"lattice_angstrom": [[4.012, 8.024, 0.0], [-8.024, 4.012, 0.0], [2.49, -1.396, 38.808]], "species": ["Ni", "Ni", "Ni", "In", "In", "In", "Ni", "Ni", "Ni", "In", "In", "In", "Ni", "In", "In", "Ni", "P", "Ni", "P", "In", "P", "In", "In", "In", "In", "In", "P", "P", "P", "P", "P", "Al", "Al", "Al", "Al", "Al", "P", "P", "P", "P", "P", "In", "In", "In", "In", "In", "P", "P", "P", "P", "P", "Al", "Al", "Al", "Al", "Al", "P", "P", "P", "P", "P", "In", "In", "In", "In", "In", "P", "P", "P", "P", "P", "Al", "Al", "Al", "Al", "Al", "P", "P", "P", "P", "P", "In", "In", "In", "In", "In", "P", "P", "P", "P", "P", "Al", "Al", "Al", "Al", "Al", "P", "P", "P", "P", "P", "In", "In", "In", "In", "In", "In", "In", "In", "In", "Ni", "Ni", "In", "In", "In", "In", "In", "Ni", "Ni", "Ni", "In", "In", "In", "Ni", "Ni", "Ni", "In", "In", "In", "In", "In", "In", "Ni", "Ni", "Ni", "In", "In", "In", "Ni", "Ni", "Ni", "In", "In", "In", "In", "In", "In"], "cartesian_positions_angstrom": [[-0.079, 8.019, -15.348], [-0.054, 1.364, -15.264], [-4.079, 6.73, -15.165], [1.446, 3.36, -14.632], [-2.485, 1.878, -14.579], [-2.43, 8.602, -14.524], [-4.946, 2.632, -14.119], [-4.967, 9.228, -14.101], [-0.953, 3.93, -13.757], [-3.46, 11.217, -13.533], [0.545, 6.207, -13.472], [-3.484, 4.82, -13.376], [-0.321, 8.655, -12.796], [0.122, 1.717, -12.449], [-4.293, 7.455, -12.366], [-2.533, 2.606, -12.09], [-4.735, 2.664, -11.974], [1.159, 4.082, -11.944], [-1.068, 4.202, -11.564], [1.818, 8.004, -11.517], [-1.888, 7.935, -11.429], [-6.111, 6.538, -10.015], [1.931, 5.667, -9.965], [-1.872, 6.006, -9.802], [-2.016, 9.899, -9.81], [-2.01, 2.226, -9.648], [-4.063, 5.999, -8.455], [-4.072, 10.026, -8.364], [0.077, 2.041, -8.267], [0.074, 6.008, -8.204], [-0.042, 10.035, -8.194], [-3.994, 8.001, -7.06], [-4.01, 12.026, -7.031], [-4.059, 4.063, -7.003], [0.022, 8.011, -6.937], [0.011, 4.022, -6.924], [-6.042, 4.014, -5.7], [2.052, 4.004, -5.696], [2.04, 8.028, -5.69], [-2.038, 4.02, -5.7], [-2.017, 8.014, -5.707], [-2.006, 10.03, -4.14], [-6.018, 6.018, -4.14], [2.006, 6.018, -4.14], [-2.006, 2.006, -4.14], [-2.006, 6.018, -4.14], [0.0, 10.03, -2.588], [-4.012, 6.018, -2.588], [-4.012, 10.03, -2.588], [0.0, 2.006, -2.588], [0.0, 6.018, -2.588], [-4.012, 4.012, -1.294], [-4.012, 8.024, -1.294], [0.0, 0.0, -1.294], [0.0, 4.012, -1.294], [0.0, 8.024, -1.294], [-6.018, 4.012, 0.0], [2.006, 4.012, 0.0], [2.006, 8.024, 0.0], [-2.006, 4.012, 0.0], [-2.006, 8.024, 0.0], [-2.006, 10.03, 1.552], [-6.018, 6.018, 1.552], [2.006, 6.018, 1.552], [-2.006, 2.006, 1.552], [-2.006, 6.018, 1.552], [0.0, 10.03, 3.104], [-4.012, 6.018, 3.104], [-4.012, 10.03, 3.104], [0.0, 2.006, 3.104], [0.0, 6.018, 3.104], [-4.012, 4.012, 4.398], [-4.012, 8.024, 4.398], [0.0, 0.0, 4.398], [0.0, 4.012, 4.398], [0.0, 8.024, 4.398], [-6.015, 4.004, 5.691], [2.006, 4.012, 5.698], [2.003, 8.01, 5.696], [-2.005, 4.005, 5.687], [-2.005, 8.021, 5.693], [-2.008, 6.012, 7.239], [-2.003, 1.999, 7.242], [-6.004, 6.01, 7.243], [-2.009, 10.026, 7.254], [1.979, 6.013, 7.268], [0.012, 2.004, 8.787], [-4.023, 10.024, 8.798], [0.01, 10.015, 8.807], [-3.998, 5.985, 8.809], [-0.037, 6.015, 8.838], [-4.011, 8.002, 10.073], [0.006, 0.008, 10.087], [-0.004, 3.989, 10.106], [-3.992, 3.983, 10.12], [-0.011, 8.031, 10.135], [2.014, 4.034, 11.368], [-6.004, 3.984, 11.382], [2.018, 8.011, 11.395], [-2.05, 8.082, 11.421], [-1.984, 3.913, 11.463], [-6.154, 6.042, 12.892], [-1.905, 6.007, 12.902], [2.382, 5.988, 13.014], [-2.377, 10.075, 13.08], [-2.218, 1.921, 13.099], [0.053, 0.18, 14.648], [0.156, 6.876, 14.73], [-3.922, 5.762, 14.814], [-0.735, 9.808, 15.42], [-6.421, 6.165, 15.414], [1.708, 8.994, 15.429], [-5.246, 8.449, 15.619], [-0.785, 3.202, 15.642], [-5.66, 4.192, 16.812], [-1.717, 5.673, 16.833], [2.327, 6.983, 16.943], [-0.178, 7.847, 17.157], [-0.179, 1.074, 17.187], [-4.237, 6.514, 17.255], [-2.632, 8.45, 17.671], [-2.612, 1.797, 17.841], [1.348, 2.995, 17.938], [-1.048, 10.31, 18.429], [-1.062, 3.705, 18.564], [-5.036, 8.98, 18.422], [-3.524, 11.218, 18.894], [-3.573, 4.548, 18.894], [0.432, 5.844, 18.879], [-0.42, 1.666, 20.021], [-4.373, 7.053, 20.012], [-0.38, 8.351, 19.972], [-2.906, 2.543, 20.366], [1.096, 3.865, 20.423], [-2.875, 9.205, 20.34], [-5.32, 3.119, 21.022], [-1.324, 4.468, 21.09], [2.705, 5.799, 20.987], [-3.752, 11.768, 21.657], [-3.759, 5.099, 21.661], [0.287, 6.398, 21.665], [1.73, 8.642, 22.031], [-6.284, 5.925, 22.016], [-2.212, 7.274, 22.025], [-3.111, 3.152, 23.205], [0.918, 4.395, 23.236], [-3.086, 9.782, 23.14]]}, "structure_relaxed_in_r2scan": {"lattice_angstrom": [[4.012, 8.024, 0.0], [-8.024, 4.012, 0.0], [2.479, -1.422, 38.845]], "species": ["Ni", "Ni", "Ni", "In", "In", "In", "Ni", "Ni", "Ni", "In", "In", "In", "Ni", "In", "In", "Ni", "P", "Ni", "P", "In", "P", "In", "In", "In", "In", "In", "P", "P", "P", "P", "P", "Al", "Al", "Al", "Al", "Al", "P", "P", "P", "P", "P", "In", "In", "In", "In", "In", "P", "P", "P", "P", "P", "Al", "Al", "Al", "Al", "Al", "P", "P", "P", "P", "P", "In", "In", "In", "In", "In", "P", "P", "P", "P", "P", "Al", "Al", "Al", "Al", "Al", "P", "P", "P", "P", "P", "In", "In", "In", "In", "In", "P", "P", "P", "P", "P", "Al", "Al", "Al", "Al", "Al", "P", "P", "P", "P", "P", "In", "In", "In", "In", "In", "In", "In", "In", "In", "Ni", "Ni", "In", "In", "In", "In", "In", "Ni", "Ni", "Ni", "In", "In", "In", "Ni", "Ni", "Ni", "In", "In", "In", "In", "In", "In", "Ni", "Ni", "Ni", "In", "In", "In", "Ni", "Ni", "Ni", "In", "In", "In", "In", "In", "In"], "cartesian_positions_angstrom": [[-0.078, 8.024, -15.375], [-0.056, 1.384, -15.307], [-4.084, 6.753, -15.205], [1.436, 3.381, -14.634], [-2.478, 1.87, -14.559], [-2.416, 8.6, -14.529], [-4.96, 2.647, -14.127], [-4.933, 9.214, -14.182], [-0.946, 3.985, -13.69], [-3.471, 11.202, -13.514], [0.58, 6.195, -13.492], [-3.479, 4.829, -13.392], [-0.312, 8.652, -12.809], [0.098, 1.713, -12.495], [-4.305, 7.486, -12.386], [-2.532, 2.62, -12.095], [-4.721, 2.654, -11.985], [1.148, 4.052, -11.913], [-1.051, 4.181, -11.492], [1.844, 8.009, -11.536], [-1.89, 7.911, -11.437], [-6.112, 6.497, -10.021], [1.91, 5.675, -9.955], [-1.881, 5.998, -9.79], [-2.015, 9.905, -9.83], [-2.017, 2.241, -9.633], [-4.067, 5.998, -8.448], [-4.073, 10.015, -8.373], [0.07, 2.027, -8.261], [0.058, 6.008, -8.19], [-0.058, 10.032, -8.2], [-3.99, 7.998, -7.062], [-4.017, 12.009, -7.031], [-4.067, 4.059, -7.002], [0.021, 8.01, -6.937], [0.004, 4.013, -6.925], [-6.048, 4.014, -5.696], [2.048, 4.006, -5.698], [2.035, 8.027, -5.686], [-2.045, 4.017, -5.697], [-2.016, 8.018, -5.7], [-2.006, 10.03, -4.14], [-6.018, 6.018, -4.14], [2.006, 6.018, -4.14], [-2.006, 2.006, -4.14], [-2.006, 6.018, -4.14], [0.0, 10.03, -2.588], [-4.012, 6.018, -2.588], [-4.012, 10.03, -2.588], [0.0, 2.006, -2.588], [0.0, 6.018, -2.588], [-4.012, 4.012, -1.294], [-4.012, 8.024, -1.294], [0.0, 0.0, -1.294], [0.0, 4.012, -1.294], [0.0, 8.024, -1.294], [-6.018, 4.012, 0.0], [2.006, 4.012, 0.0], [2.006, 8.024, 0.0], [-2.006, 4.012, 0.0], [-2.006, 8.024, 0.0], [-2.006, 10.03, 1.552], [-6.018, 6.018, 1.552], [2.006, 6.018, 1.552], [-2.006, 2.006, 1.552], [-2.006, 6.018, 1.552], [0.0, 10.03, 3.104], [-4.012, 6.018, 3.104], [-4.012, 10.03, 3.104], [0.0, 2.006, 3.104], [0.0, 6.018, 3.104], [-4.012, 4.012, 4.398], [-4.012, 8.024, 4.398], [0.0, 0.0, 4.398], [0.0, 4.012, 4.398], [0.0, 8.024, 4.398], [-6.015, 4.002, 5.692], [2.005, 4.007, 5.698], [2.003, 8.008, 5.694], [-2.005, 4.003, 5.687], [-2.005, 8.023, 5.693], [-2.009, 6.007, 7.235], [-1.998, 1.994, 7.237], [-6.003, 6.005, 7.245], [-2.002, 10.024, 7.256], [1.984, 6.009, 7.264], [0.01, 1.995, 8.782], [-4.02, 10.016, 8.788], [0.02, 10.01, 8.798], [-3.998, 5.977, 8.8], [-0.036, 6.001, 8.82], [-4.012, 7.994, 10.064], [0.008, -0.006, 10.076], [-0.005, 3.98, 10.099], [-3.99, 3.976, 10.114], [-0.017, 8.014, 10.11], [2.015, 4.017, 11.358], [-6.008, 3.965, 11.374], [2.011, 7.971, 11.382], [-2.044, 8.09, 11.397], [-1.983, 3.913, 11.459], [-6.129, 6.018, 12.883], [-1.906, 6.027, 12.873], [2.44, 5.963, 13.0], [-2.397, 10.071, 13.078], [-2.194, 1.895, 13.062], [0.062, 0.247, 14.669], [0.172, 6.868, 14.715], [-3.908, 5.767, 14.809], [-0.746, 9.814, 15.418], [-6.418, 6.201, 15.431], [1.714, 9.023, 15.416], [-5.257, 8.48, 15.618], [-0.784, 3.237, 15.673], [-5.665, 4.227, 16.823], [-1.728, 5.696, 16.853], [2.303, 7.018, 16.944], [-0.188, 7.871, 17.156], [-0.187, 1.089, 17.212], [-4.253, 6.535, 17.244], [-2.644, 8.472, 17.658], [-2.622, 1.841, 17.815], [1.34, 3.011, 17.946], [-1.051, 10.328, 18.438], [-1.07, 3.72, 18.63], [-5.059, 9.02, 18.44], [-3.529, 11.232, 18.9], [-3.582, 4.567, 18.901], [0.423, 5.868, 18.889], [-0.431, 1.651, 20.034], [-4.381, 7.053, 19.999], [-0.37, 8.361, 19.971], [-2.917, 2.553, 20.336], [1.077, 3.881, 20.419], [-2.878, 9.204, 20.294], [-5.329, 3.117, 21.028], [-1.338, 4.459, 21.126], [2.712, 5.797, 21.002], [-3.752, 11.768, 21.705], [-3.771, 5.096, 21.711], [0.281, 6.392, 21.684], [1.727, 8.652, 22.051], [-6.293, 5.937, 22.023], [-2.223, 7.283, 22.004], [-3.129, 3.145, 23.246], [0.904, 4.393, 23.265], [-3.096, 9.77, 23.16]]}}, {"contact_face": "(10-10)", "contact_strains_percent": [6.4, -2.1], "area_angstrom2": 96.6, "formula": "Al24In71Ni27P52", "electron_barrier_eV": 1.14, "hole_barrier_eV": 1.09, "interface_energy_J_per_m2": 0.88, "rough_electron_barriers_at_the_semiconductors_upper_and_lower_faces_from_the_field_in_its_middle_eV": [1.25, 1.03], "k_mesh": [4, 4, 1], "largest_force_eV_per_angstrom": 0.093, "relaxation_settled": true, "thickest_mixed_layer_angstrom": 0.4, "contact_atoms": 67, "contact_atoms_over_3.6_angstrom_from_the_semiconductors": 41, "structure_from_the_learned_potential": {"lattice_angstrom": [[4.012, 8.024, 0.0], [-8.024, 8.024, 0.0], [3.041, -3.536, 38.648]], "species": ["In", "In", "In", "In", "Ni", "In", "In", "In", "In", "Ni", "Ni", "Ni", "P", "In", "Ni", "In", "Ni", "Ni", "In", "In", "P", "P", "P", "In", "In", "In", "In", "In", "In", "P", "P", "P", "P", "P", "P", "Al", "Al", "Al", "Al", "Al", "Al", "P", "P", "P", "P", "P", "P", "In", "In", "In", "In", "In", "In", "P", "P", "P", "P", "P", "P", "Al", "Al", "Al", "Al", "Al", "Al", "P", "P", "P", "P", "P", "P", "In", "In", "In", "In", "In", "In", "P", "P", "P", "P", "P", "P", "Al", "Al", "Al", "Al", "Al", "Al", "P", "P", "P", "P", "P", "P", "In", "In", "In", "In", "In", "In", "P", "P", "P", "P", "P", "P", "Al", "Al", "Al", "Al", "Al", "Al", "P", "P", "P", "P", "P", "P", "In", "In", "In", "In", "In", "In", "In", "In", "Ni", "In", "Ni", "In", "In", "Ni", "Ni", "In", "In", "In", "In", "Ni", "Ni", "Ni", "Ni", "In", "In", "In", "In", "In", "In", "In", "In", "Ni", "Ni", "Ni", "Ni", "In", "In", "In", "In", "Ni", "Ni", "Ni", "Ni", "In", "In", "In", "In", "In", "In", "In", "In", "Ni", "Ni", "Ni", "Ni"], "cartesian_positions_angstrom": [[-1.171, 8.147, -14.904], [-3.898, 14.28, -14.84], [-6.016, 10.296, -14.797], [-2.867, 4.12, -14.752], [0.527, 9.82, -13.713], [1.461, 5.598, -13.64], [-0.759, 1.317, -13.611], [-1.885, 10.799, -13.606], [-3.683, 6.726, -13.49], [-6.202, 7.894, -13.492], [-4.439, 12.002, -13.337], [-0.988, 6.21, -13.088], [0.195, 8.024, -12.489], [-4.154, 9.419, -12.446], [-4.449, 15.044, -12.414], [-2.28, 13.372, -12.409], [-6.546, 10.149, -12.185], [-1.921, 8.32, -12.049], [-0.511, 3.881, -12.004], [-3.584, 3.831, -11.789], [-5.689, 12.089, -11.488], [-6.816, 8.069, -11.397], [1.993, 7.894, -11.249], [-1.955, 6.312, -10.338], [-1.968, 2.098, -9.913], [-1.98, 9.532, -9.897], [-5.984, 6.065, -9.733], [2.029, 5.907, -9.672], [-6.047, 10.074, -9.65], [-3.846, 6.07, -8.4], [-0.138, 6.01, -8.386], [-0.006, 10.045, -8.341], [-3.933, 10.025, -8.284], [-0.063, 2.033, -8.198], [-3.974, 14.03, -8.173], [-4.0, 4.056, -7.068], [0.004, 8.016, -7.044], [-3.969, 8.003, -6.998], [-0.057, 4.071, -6.983], [-3.99, 12.017, -6.938], [-0.002, 0.009, -6.925], [-1.964, 12.038, -5.704], [-5.982, 8.022, -5.7], [1.984, 4.013, -5.708], [1.981, 8.017, -5.697], [-2.044, 4.015, -5.692], [-1.975, 8.024, -5.7], [-2.006, 10.03, -4.14], [-6.018, 6.018, -4.14], [-6.018, 10.03, -4.14], [2.006, 6.018, -4.14], [2.006, 10.03, -4.14], [-2.006, 6.018, -4.14], [0.0, 10.03, -2.588], [-4.012, 6.018, -2.588], [-4.012, 10.03, -2.588], [-4.012, 14.041, -2.588], [0.0, 2.006, -2.588], [0.0, 6.018, -2.588], [0.0, 12.035, -1.294], [-4.012, 8.024, -1.294], [-4.012, 12.035, -1.294], [0.0, 0.0, -1.294], [0.0, 4.012, -1.294], [0.0, 8.024, -1.294], [-2.006, 12.035, 0.0], [-6.018, 8.024, 0.0], [2.006, 4.012, 0.0], [2.006, 8.024, 0.0], [-2.006, 4.012, 0.0], [-2.006, 8.024, 0.0], [-2.006, 10.03, 1.552], [-6.018, 6.018, 1.552], [-6.018, 10.03, 1.552], [2.006, 6.018, 1.552], [2.006, 10.03, 1.552], [-2.006, 6.018, 1.552], [0.0, 10.03, 3.104], [-4.012, 6.018, 3.104], [-4.012, 10.03, 3.104], [-4.012, 14.041, 3.104], [0.0, 2.006, 3.104], [0.0, 6.018, 3.104], [0.0, 12.035, 4.398], [-4.012, 8.024, 4.398], [-4.012, 12.035, 4.398], [0.0, 0.0, 4.398], [0.0, 4.012, 4.398], [0.0, 8.024, 4.398], [-2.002, 12.026, 5.689], [-6.016, 8.017, 5.692], [2.005, 4.017, 5.686], [2.01, 8.026, 5.693], [-2.008, 4.005, 5.71], [-2.011, 8.002, 5.688], [-6.024, 10.035, 7.234], [-1.995, 10.011, 7.234], [-6.002, 6.008, 7.245], [1.993, 6.021, 7.248], [-1.999, 1.996, 7.272], [-2.039, 6.014, 7.274], [-4.008, 10.001, 8.769], [-4.006, 14.032, 8.778], [-0.013, 6.06, 8.807], [-0.01, 9.964, 8.812], [0.022, 2.051, 8.817], [-4.037, 5.966, 8.855], [-8.006, 8.027, 10.051], [-3.995, 12.008, 10.05], [-4.016, 8.021, 10.102], [-0.035, 4.088, 10.114], [0.012, 11.93, 10.132], [-0.032, 8.007, 10.188], [2.039, 4.087, 11.338], [2.068, 8.1, 11.386], [-6.032, 8.023, 11.402], [-2.031, 11.923, 11.408], [-2.018, 3.981, 11.435], [-2.073, 7.959, 11.479], [-6.525, 10.115, 12.815], [-5.588, 5.961, 12.862], [2.51, 6.097, 12.872], [-2.33, 9.991, 13.067], [-2.563, 5.953, 13.087], [-1.511, 1.981, 13.07], [0.022, 5.322, 14.43], [0.006, 8.329, 15.036], [0.33, 2.776, 15.05], [-3.354, 13.867, 15.112], [-4.586, 5.249, 15.116], [-5.03, 9.747, 15.171], [-2.44, 3.595, 15.224], [2.143, 6.748, 15.297], [-2.529, 9.102, 15.36], [-0.154, 0.576, 16.246], [-1.176, 10.971, 16.255], [-2.939, 6.784, 16.297], [2.09, 4.446, 16.381], [-6.37, 10.224, 17.488], [-4.347, 14.356, 17.524], [-3.288, 4.477, 17.524], [-1.233, 8.506, 17.536], [-1.731, 13.503, 17.636], [-0.712, 3.37, 17.617], [1.194, 7.333, 17.667], [-3.765, 9.389, 17.759], [0.776, 10.006, 18.758], [-1.248, 5.99, 18.785], [-6.288, 7.964, 18.857], [-4.196, 12.038, 18.874], [-0.698, 0.964, 18.864], [1.311, 4.951, 18.894], [-3.719, 6.941, 18.912], [-1.696, 10.992, 18.862], [-3.957, 4.645, 20.106], [-1.97, 8.68, 20.098], [1.037, 2.651, 20.055], [2.983, 6.712, 20.092], [-0.255, 10.39, 21.309], [-2.267, 6.395, 21.32], [-7.288, 8.41, 21.354], [-5.296, 12.4, 21.294], [2.262, 9.403, 21.37], [0.22, 5.365, 21.312], [-4.751, 7.373, 21.363], [-2.709, 11.393, 21.356], [-2.171, 3.999, 22.632], [-0.244, 7.994, 22.545], [-5.219, 9.971, 22.546], [-3.269, 13.957, 22.501], [0.304, 2.85, 22.595], [2.274, 6.952, 22.631], [-2.68, 9.045, 22.665], [-4.653, 5.027, 22.641]]}, "structure_relaxed_in_r2scan": {"lattice_angstrom": [[4.012, 8.024, 0.0], [-8.024, 8.024, 0.0], [3.093, -3.527, 38.643]], "species": ["In", "In", "In", "In", "Ni", "In", "In", "In", "In", "Ni", "Ni", "Ni", "P", "In", "Ni", "In", "Ni", "Ni", "In", "In", "P", "P", "P", "In", "In", "In", "In", "In", "In", "P", "P", "P", "P", "P", "P", "Al", "Al", "Al", "Al", "Al", "Al", "P", "P", "P", "P", "P", "P", "In", "In", "In", "In", "In", "In", "P", "P", "P", "P", "P", "P", "Al", "Al", "Al", "Al", "Al", "Al", "P", "P", "P", "P", "P", "P", "In", "In", "In", "In", "In", "In", "P", "P", "P", "P", "P", "P", "Al", "Al", "Al", "Al", "Al", "Al", "P", "P", "P", "P", "P", "P", "In", "In", "In", "In", "In", "In", "P", "P", "P", "P", "P", "P", "Al", "Al", "Al", "Al", "Al", "Al", "P", "P", "P", "P", "P", "P", "In", "In", "In", "In", "In", "In", "In", "In", "Ni", "In", "Ni", "In", "In", "Ni", "Ni", "In", "In", "In", "In", "Ni", "Ni", "Ni", "Ni", "In", "In", "In", "In", "In", "In", "In", "In", "Ni", "Ni", "Ni", "Ni", "In", "In", "In", "In", "Ni", "Ni", "Ni", "Ni", "In", "In", "In", "In", "In", "In", "In", "In", "Ni", "Ni", "Ni", "Ni"], "cartesian_positions_angstrom": [[-1.206, 8.115, -14.858], [-3.905, 14.294, -14.836], [-6.06, 10.303, -14.776], [-2.918, 4.113, -14.761], [0.478, 9.834, -13.71], [1.505, 5.661, -13.59], [-0.812, 1.337, -13.636], [-1.936, 10.796, -13.646], [-3.671, 6.697, -13.448], [-6.169, 7.844, -13.49], [-4.427, 11.962, -13.39], [-0.943, 6.263, -12.924], [0.204, 8.101, -12.432], [-4.194, 9.397, -12.458], [-4.424, 15.142, -12.445], [-2.349, 13.326, -12.354], [-6.588, 10.095, -12.164], [-1.907, 8.414, -12.064], [-0.474, 3.867, -12.034], [-3.591, 3.846, -11.813], [-5.658, 12.036, -11.523], [-6.755, 8.018, -11.363], [2.008, 7.852, -11.207], [-1.953, 6.352, -10.367], [-1.956, 2.105, -9.93], [-1.956, 9.628, -9.895], [-5.98, 6.072, -9.69], [2.009, 5.838, -9.676], [-6.032, 10.046, -9.652], [-3.828, 6.06, -8.406], [-0.153, 5.993, -8.388], [0.028, 10.036, -8.33], [-3.929, 10.024, -8.278], [-0.057, 2.022, -8.209], [-3.995, 14.019, -8.179], [-3.987, 4.046, -7.062], [0.006, 8.002, -7.046], [-3.969, 7.996, -7.0], [-0.058, 4.058, -6.982], [-3.99, 12.012, -6.931], [-0.007, -0.001, -6.933], [-1.961, 12.039, -5.702], [-5.988, 8.021, -5.702], [1.982, 4.014, -5.705], [1.982, 8.018, -5.694], [-2.038, 4.014, -5.683], [-1.977, 8.024, -5.696], [-2.006, 10.03, -4.14], [-6.018, 6.018, -4.14], [-6.018, 10.03, -4.14], [2.006, 6.018, -4.14], [2.006, 10.03, -4.14], [-2.006, 6.018, -4.14], [0.0, 10.03, -2.588], [-4.012, 6.018, -2.588], [-4.012, 10.03, -2.588], [-4.012, 14.041, -2.588], [0.0, 2.006, -2.588], [0.0, 6.018, -2.588], [0.0, 12.035, -1.294], [-4.012, 8.024, -1.294], [-4.012, 12.035, -1.294], [0.0, 0.0, -1.294], [0.0, 4.012, -1.294], [0.0, 8.024, -1.294], [-2.006, 12.035, 0.0], [-6.018, 8.024, 0.0], [2.006, 4.012, 0.0], [2.006, 8.024, 0.0], [-2.006, 4.012, 0.0], [-2.006, 8.024, 0.0], [-2.006, 10.03, 1.552], [-6.018, 6.018, 1.552], [-6.018, 10.03, 1.552], [2.006, 6.018, 1.552], [2.006, 10.03, 1.552], [-2.006, 6.018, 1.552], [0.0, 10.03, 3.104], [-4.012, 6.018, 3.104], [-4.012, 10.03, 3.104], [-4.012, 14.041, 3.104], [0.0, 2.006, 3.104], [0.0, 6.018, 3.104], [0.0, 12.035, 4.398], [-4.012, 8.024, 4.398], [-4.012, 12.035, 4.398], [0.0, 0.0, 4.398], [0.0, 4.012, 4.398], [0.0, 8.024, 4.398], [-2.003, 12.028, 5.69], [-6.017, 8.019, 5.691], [2.005, 4.017, 5.687], [2.009, 8.028, 5.693], [-2.008, 4.007, 5.71], [-2.01, 8.004, 5.69], [-6.024, 10.034, 7.232], [-1.994, 10.011, 7.232], [-6.001, 6.01, 7.243], [2.002, 6.021, 7.243], [-1.995, 1.995, 7.271], [-2.033, 6.015, 7.273], [-4.008, 10.002, 8.763], [-4.005, 14.034, 8.777], [-0.002, 6.059, 8.796], [-0.007, 9.966, 8.805], [0.024, 2.046, 8.815], [-4.034, 5.968, 8.843], [-8.008, 8.027, 10.054], [-3.988, 12.006, 10.042], [-4.016, 8.019, 10.09], [-0.028, 4.087, 10.103], [0.014, 11.936, 10.12], [-0.027, 8.006, 10.174], [2.044, 4.088, 11.334], [2.065, 8.108, 11.402], [-6.029, 8.02, 11.401], [-2.022, 11.924, 11.397], [-2.013, 3.989, 11.426], [-2.072, 7.95, 11.459], [-6.494, 10.114, 12.815], [-5.614, 5.952, 12.853], [2.53, 6.094, 12.865], [-2.278, 9.97, 13.052], [-2.554, 5.959, 13.087], [-1.474, 2.009, 13.058], [0.025, 5.281, 14.399], [-0.038, 8.294, 15.068], [0.357, 2.771, 15.056], [-3.343, 13.843, 15.145], [-4.614, 5.256, 15.115], [-5.036, 9.732, 15.198], [-2.501, 3.576, 15.204], [2.152, 6.748, 15.277], [-2.547, 9.098, 15.348], [-0.151, 0.572, 16.239], [-1.249, 10.986, 16.272], [-2.987, 6.806, 16.301], [2.08, 4.458, 16.394], [-6.394, 10.22, 17.498], [-4.356, 14.352, 17.548], [-3.287, 4.469, 17.522], [-1.254, 8.502, 17.56], [-1.708, 13.524, 17.66], [-0.731, 3.367, 17.586], [1.196, 7.333, 17.637], [-3.759, 9.402, 17.781], [0.761, 10.0, 18.752], [-1.252, 5.992, 18.769], [-6.297, 7.97, 18.861], [-4.197, 12.039, 18.89], [-0.704, 0.978, 18.863], [1.328, 4.96, 18.912], [-3.702, 6.96, 18.933], [-1.691, 11.015, 18.885], [-3.949, 4.65, 20.104], [-1.971, 8.694, 20.11], [1.028, 2.656, 20.054], [2.977, 6.731, 20.088], [-0.244, 10.398, 21.308], [-2.285, 6.396, 21.309], [-7.278, 8.41, 21.361], [-5.307, 12.417, 21.319], [2.261, 9.407, 21.376], [0.219, 5.374, 21.321], [-4.756, 7.393, 21.386], [-2.701, 11.412, 21.37], [-2.131, 4.012, 22.644], [-0.262, 7.996, 22.55], [-5.193, 9.99, 22.551], [-3.284, 13.964, 22.493], [0.318, 2.853, 22.577], [2.267, 6.938, 22.599], [-2.677, 9.072, 22.671], [-4.628, 5.039, 22.63]]}}], "notes_on_the_results": {"notes": ["the search could add or remove atoms at the chemical potentials given, as if from a reservoir, and the interface energy includes what that gained; had the two crystals been their only source, with pure elements left over or the alloy's proportions shifted, the same cells would give 0.89 J/m², or less if those elements reacted in turn", "along (001) this ordered alloy is a stack of pure planes, and the search tried only three of each face's four endings, so which parent compound's layer meets the contact, and a surplus of up to a plane, may come from that limit or from only a slight preference"]}, "run_times": ["structure search with the learned potential PET-MAD, 3 runs (147 to 174 atoms): 548 to 1,138 s each on 16 vCPUs (AMD EPYC, Intel Xeon).", "r²SCAN relaxation in our DFT code, 2 runs (147 to 174 atoms): 193 to 235 s each on 16 vCPUs (AMD EPYC, Intel Xeon).", "r²SCAN single point in our DFT code (147 atoms): 4,071 s on 16 vCPUs (Intel Xeon).", "r²SCAN single point in our DFT code (174 atoms): 340 s on 60 vCPUs (Intel Xeon)."]}